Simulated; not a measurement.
{"formula": "CrIr5", "space_group": "Cmmm", "property": "electric field gradients and quadrupole couplings", "method": {"name": "r²SCAN", "program": "dft", "known_error": "These runs use the DFT code's usual PAW data, as the ground state did."}, "notes": ["The gradients are for atoms at rest. Vzz is the tensor's principal value of largest size. A coupling is the size of eQVzz/h, for the isotope's tabulated quadrupole moment Q (Stone, IAEA, INDC(NDS)-0833, 2021). A site's number counts its element's sites in the structure's order.", "Spin–orbit coupling is left out, which can move the gradients at and beside Ir. In our tests it moved some heavy elements' by next to nothing, and Bi's in Bi₂Se₃ by over half.", "The gradients are those of the magnetic state, whose order, uneven filling of the orbitals or slight distortion can give a site a gradient or an asymmetry that the structure's symmetry forbids. Where it makes a site's atoms differ, the largest is given. An NQR line leaves out the hyperfine field of that order, which would split it.", "The remaining notes are on the crystal's structure and ground state.", "r²SCAN puts the magnetic metals Cr, Fe and Co too low in energy beside many of their compounds, so one that has been made can seem unstable, most of all where that element is among its competing phases.", "r²SCAN can give a metal moments that are too large, or that the real one lacks, and can choose the wrong order."], "caution": "Some of these results are doubtful; see the notes after them.", "structure": {"cell": {"a": 3.816, "b": 11.463, "c": 3.821}, "sites": [["Cr", "2a", 0, 0, 0], ["Ir", "2c", 0.5, 0, 0.5], ["Ir", "4i", 0, 0.3367, 0], ["Ir", "4j", 0, 0.1656, 0.5]], "relaxed_in": "r²SCAN", "starting_structure": "a calculated one from the Alexandria database"}, "values": {"sites": {"Cr": {"Vzz_1e21_V_per_m2": 0.93, "asymmetry": 0.61, "isotope": "53Cr", "quadrupole_coupling_size_MHz": 3.37, "highest_NQR_line_MHz": 1.78}, "Ir1": {"Vzz_1e21_V_per_m2": -6.4, "asymmetry": 0.52, "Vzz_axis": "along b", "isotope": "191Ir", "quadrupole_coupling_size_MHz": 126, "highest_NQR_line_MHz": 66.0}, "Ir2": {"Vzz_1e21_V_per_m2": 2.92, "asymmetry": 0.88, "Vzz_axis": "along b", "isotope": "191Ir", "quadrupole_coupling_size_MHz": 57.7, "highest_NQR_line_MHz": 32.3}, "Ir3": {"Vzz_1e21_V_per_m2": -3.48, "asymmetry": 0.87, "Vzz_axis": "along a", "isotope": "191Ir", "quadrupole_coupling_size_MHz": 68.6, "highest_NQR_line_MHz": 38.4}}}, "ground_state": {"method": "r²SCAN", "program": "dft", "energy_above_hull_meV_per_atom": 22, "magnetic_order": "ferromagnetic"}, "notes_on_the_results": {"notes": ["At Ir2, a coarser mesh of k-points changes the gradient by 5%.", "By Löwdin's projections in the DFT code, Ir1's d orbitals hold 7.85 electrons, and dxy + dx²−y² − (dxz + dyz)/2 − dz² is +0.06, with z along the axis of Vzz; Ir2's d orbitals hold 7.87 electrons, and dxy + dx²−y² − (dxz + dyz)/2 − dz² is −0.02, with z along the axis of Vzz; Ir3's d orbitals hold 7.88 electrons, and dxy + dx²−y² − (dxz + dyz)/2 − dz² is +0.03, with z along the axis of Vzz. These counts move charge from anions to cations, so they compare only between sites with like neighbours, and to about 0.03 electron. A positive imbalance makes Vzz more positive, but uneven p orbitals, which aren't counted, often outweigh it.", "The gradient at Ir1, Ir2 and Ir3 is less sure than the known error says.", "At Cr, a coarser mesh of k-points may change the gradient by up to a quarter, or by 0.04 × 10²¹ V/m² where it is small.", "Where the asymmetry is near 1, Vzz's sign and axis say little."]}, "run_times": {"this_property": ["r²SCAN single point with electric field gradients (6 atoms, 4,500 k-points, spin-polarised): 90 s on 16 vCPUs (Intel Xeon).", "r²SCAN single point with electric field gradients on a coarser k-mesh as a check (6 atoms, 2,112 k-points, spin-polarised): 4.3 min on 4 vCPUs (Intel Xeon).", "r²SCAN single point (6 atoms, 1,280 k-points, spin-polarised): 27 s on 16 vCPUs (AMD EPYC).", "Together these used 48 vCPU-minutes."]}}